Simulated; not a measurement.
{"formula": "PdSnTe", "space_group": "Pca2_1", "property": "relaxed structure and formation energy", "method": {"name": "r²SCAN", "program": "dft", "known_error": "On compounds other than oxides and halides in our tests, it missed measured formation enthalpies by 0.06 eV per atom and volumes by 1.6% on average. Its competing phases and elements may have used any of our builds. Put on one zero, their energies agreed within 0.13 meV per atom in nine of ten, but about one magnetic run in fifty ended in another state."}, "notes": ["A learned potential took the relaxation's first steps, and DFT finished it. No distortion of lower symmetry was looked for, except any that an order of spins or orbitals brings, so the crystal may be unstable against one.", "The values with spin–orbit coupling rest on a further run, with no atom moved. All the others leave it out.", "The hull is built from a list of measured and predicted phases of these elements, in the same method. Most of those were relaxed by a learned potential and then loosely by DFT, which in a few left the potential's cell as it was.", "In our tests the cohesive energies of 22 transition metals missed by 0.4 eV per atom on average, and a compound carries its elements' errors in proportion.", "The states at the Fermi level are averaged over about 0.1 eV.", "The formation energy is relative to fcc Pd (ferromagnetic in r²SCAN, unlike the real metal; the moments lower that metal by about 10 meV per Pd atom), grey Sn and trigonal Te."], "values": {"formation_energy_eV_per_atom": -0.429, "energy_above_hull_meV_per_atom": 20, "cohesive_energy_eV_per_atom": 3.64, "band_gap_eV": 0.0, "states_at_fermi_level_per_eV_per_atom": 0.17, "unenhanced_sommerfeld_coefficient_mJ_per_K2_per_mol_of_atoms": 0.41, "density_g_per_cm3": 8.26, "volume_Å3_per_atom": 23.63, "magnetic_order": "none", "formation_energy_with_spin_orbit_eV_per_atom": -0.423, "band_gap_with_spin_orbit_eV": 0.0, "states_at_fermi_level_with_spin_orbit_per_eV_per_atom": 0.16, "dimensions_of_bonding": 3, "is_polar": true, "nearest_neighbours_Å": {"Pd–Sn": 2.69, "Pd–Te": 2.73}, "neighbours": {"Pd": "3 Sn (2 at 2.69 and 1 at 2.70 Å) and 3 Te (2 at 2.73 and 1 at 2.78 Å)", "Sn": "3 Pd (2 at 2.69 and 1 at 2.70 Å) and 3 Te (1 at 2.89, 1 at 3.61 and 1 at 3.71 Å) [4 more Te at 3.98 to 4.08 Å]", "Te": "3 Pd (2 at 2.73 and 1 at 2.78 Å) and 3 Sn (1 at 2.89, 1 at 3.61 and 1 at 3.71 Å)"}, "shortest_distances_of_other_pairs_Å": {"Sn–Sn": 3.65}, "lowest_mixture_of_other_formulas": [{"formula": "PdSn", "space_group": "Pnma", "share_of_atoms": 0.444, "formation_energy_eV_per_atom": -0.503, "structure_is_from": "the Materials Project"}, {"formula": "PdTe2", "space_group": "P-3m1", "share_of_atoms": 0.333, "formation_energy_eV_per_atom": -0.334, "structure_is_from": "the Materials Project"}, {"formula": "SnTe", "space_group": "R3m", "share_of_atoms": 0.222, "formation_energy_eV_per_atom": -0.265, "structure_is_by_analogy": true}], "energy_above_that_mixture_meV_per_atom": -35}, "structure": {"cell": {"a": 6.568, "b": 6.582, "c": 6.558}, "sites": [["Pd", "4a", 0.0048, 0.2461, 0], ["Sn", "4a", 0.1276, 0.1202, 0.3708], ["Te", "4a", 0.1281, 0.6293, 0.1264]], "relaxed_in": "r²SCAN", "before_relaxation": {"source": "a calculated one from the Alexandria database", "space_group": "Pca2_1", "cell": {"a": 6.607, "b": 6.611, "c": 6.597}, "sites": [["Pd", "4a", 0.0029, 0.2487, 0], ["Sn", "4a", 0.1293, 0.12, 0.37], ["Te", "4a", 0.1283, 0.6283, 0.1272]]}}, "notes_on_the_results": {"notes": ["Through its 3 Te, Pd shares an edge with 1 Sn, and corners with 6 Pd (Pd–Te–Pd 116 to 118°) and 7 Sn. Through its 3 Te, Sn shares an edge with 1 Pd, and corners with 7 Pd and 6 Sn (Sn–Te–Sn 75 to 140°).", "The crystal lies 20 meV per atom above another structure of this formula, one from the Materials Project in space group Pbca. That structure has a formation energy of −0.449 eV per atom and 24.0 Å³ per atom, and is listed with 24 atoms in its primitive cell. On its own mesh of k-points, that structure's gap is zero in r²SCAN. The Materials Project or the COD lists a sample in that space group.", "No lower state came from starting with parallel spins.", "It has no gap, as the valence and conduction bands overlap, by at least 0.49 eV.", "With spin–orbit coupling it has no gap, as the valence and conduction bands overlap by at least 0.51 eV. Without it there is none, as they overlap by at least 0.49 eV. The two overlaps come from different k-points, so a change in them needn't all be the coupling's."]}, "run_times": {"relaxation_and_ground_state": ["The learned potential PET-MAD, first guess at the structure, which DFT may not use (12 atoms): 14 s on 4 vCPUs (AMD EPYC).", "r²SCAN single point, 4 runs (12 atoms): from 22 s (108 k-points, light settings) to 45 s (108 k-points, spin-polarised, light settings) on 4 vCPUs, summing to 2.1 min.", "r²SCAN single point (12 atoms, 320 k-points): 18 s on 16 vCPUs (AMD EPYC).", "r²SCAN relaxation (12 atoms, 128 k-points, 6 steps): 27 s on 16 vCPUs (AMD EPYC).", "r²SCAN single point with band energies, 2 runs (12 atoms, 150 k-points): 32 s (bands at 158 k-points) and 39 s (bands at 465 k-points) on 16 vCPUs (AMD EPYC).", "r²SCAN single point with band energies, 2 runs (12 atoms, 150 k-points): 32 s (bands at 10 k-points) and 37 s (bands at 17 k-points) on 4 vCPUs (Intel Xeon).", "r²SCAN single point with density of states (12 atoms, 5×5×5 k-mesh, 10×10×10 k-mesh for the density of states): 19 s on 16 vCPUs (AMD EPYC).", "r²SCAN+SOC single point with density of states (12 atoms, 5×5×5 k-mesh, 10×10×10 k-mesh for the density of states): 1.7 min on 16 vCPUs (AMD EPYC).", "r²SCAN+SOC single point with band energies (12 atoms, 5×5×5 k-mesh, bands at 15 k-points): 35 s on 16 vCPUs (AMD EPYC).", "Together these used 86 vCPU-minutes."]}}